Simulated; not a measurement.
{"formula": "Sr2GaSn3", "space_group": "Pmm2", "property": "Bader charges", "method": {"name": "r²SCAN, with Bader's analysis of the density", "program": "our DFT code", "known_error": "In our tests on over 100 crystals, our DFT code's and VASP's mean charges of an element differed by 0.01 e in the median, and by about 0.3 e at most, in perchlorates, where our DFT code's match a calculation with all the electrons."}, "notes": ["Sites are numbered by element in the order of the structure's list, and are given only where an element's atoms differ by 0.05 e or more.", "A Bader charge is not an oxidation state: in a salt it's usually smaller, and in an alloy it also counts how the atoms share the space.", "Our own script averages the atoms' charges, and gives any maximum of the density on a bond between two like atoms of a non-metal or metalloid to those atoms.", "Electrons between the atoms, as in an electride, count as an atom's unless the density has a maximum there.", "The values leave out spin–orbit coupling."], "structure": {"cell": {"a": 4.493, "b": 4.718, "c": 8.879}, "sites": [["Sr", "1a", 0, 0, 0], ["Sr", "1c", 0.5, 0, 0.4913], ["Ga", "1b", 0, 0.5, 0.334], ["Sn", "1b", 0, 0.5, 0.6368], ["Sn", "1d", 0.5, 0.5, 0.1775], ["Sn", "1d", 0.5, 0.5, 0.8347]], "relaxed_in": "r²SCAN", "starting_structure": "a calculated one from the Alexandria database"}, "values": {"mean_charges_e": {"Sr": 1.39, "Ga": -0.52, "Sn": -0.75}, "charges_of_unlike_sites_e": {"Sn1": -0.74, "Sn2": -0.8, "Sn3": -0.72}, "mean_basin_volumes_Å3": {"Sr": 21.9, "Ga": 29.0, "Sn": 38.5}}, "ground_state": {"method": "r²SCAN", "program": "our DFT code", "energy_above_hull_meV_per_atom": 111, "magnetic_order": "none"}, "run_times": {"this_property": ["Our DFT code, r²SCAN single point with Bader charges (6 atoms, 448 k-points): 56 s on 4 vCPUs (Intel Xeon)."]}}